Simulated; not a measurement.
{"formula": "BaMg3TiN4", "space_group": "Cm", "property": "point defect", "of": {"defect": "N vacancy", "site": ["N", "2a", 0.62, 0, 0.3696]}, "method": {"name": "DD-RSH-CAM supercell at one k-point, with the atoms held where r²SCAN left them after a search in PBEsol, and corrected for its size", "program": "Our DFT code for the hybrid's energies, with VASP 6.6.1 for the search and the defect's orbitals, our DFT code for the band gap and the permittivities, and pydefect 0.10.1 for the correction", "known_error": "Seven anion vacancies' levels were 0.2 eV from measured ones on average. Those checks against measurement, and any on this hybrid's levels in the notes, took its energies from VASP, and weren't repeated with our DFT code's, which are used here."}, "notes": ["The remaining notes are on the crystal's structure and ground state.", "The gap in r²SCAN is typically 20 to 30% too narrow, by our tests."], "caution": "Some of these results are doubtful; see the notes after them.", "values": {"host_band_gap_eV": 3.79, "stable_charges": [3, 2, 1, 0], "further_charges_may_be_stable": true, "transition_levels": [{"charges": "+3/+2", "above_valence_band_eV": 0.97, "below_conduction_band_eV": 2.82}, {"charges": "+2/+1", "above_valence_band_eV": 1.74, "below_conduction_band_eV": 2.06}, {"charges": "+1/0", "above_valence_band_eV": 2.92, "below_conduction_band_eV": 0.88}]}, "structure": {"cell": {"a": 11.807, "b": 3.516, "c": 8.434, "beta": 134.28}, "sites": [["Ba", "2a", 0, 0, 0], ["Mg", "2a", 0.1848, 0, 0.5553], ["Mg", "2a", 0.3748, 0, 0.1948], ["Mg", "2a", 0.651, 0, 0.8303], ["Ti", "2a", 0.8204, 0, 0.4572], ["N", "2a", 0.2541, 0, 0.8546], ["N", "2a", 0.4044, 0, 0.6183], ["N", "2a", 0.62, 0, 0.3696], ["N", "2a", 0.7781, 0, 0.1967]], "relaxed_in": "r²SCAN", "starting_structure": "a calculated one, made by putting other elements into a structure from the Materials Project or the Crystallography Open Database and relaxing it with the learned potential PET-OMat"}, "ground_state": {"method": "r²SCAN", "program": "our DFT code", "energy_above_hull_meV_per_atom": 0, "magnetic_order": "none"}, "notes_on_the_results": {"notes": ["Charges from +3 to −1 were calculated, in a supercell of 72 atoms whose images lie 11.0 Å apart. There, at one mean-value k-point, away from Γ, VASP relaxed 15 defect structures with PBEsol, and then, with r²SCAN, the best at each charge that the defect held. A relaxation stops, often at its first step in the second functional, once it is predicted to gain under 4 meV more in the first or 8 meV in the second, and that gain is counted. One that runs out of steps may have up to 50 meV left. The size correction (after Kumagai and Oba) uses a static permittivity of 14.8 to 17.2 by axis. Of three sites it is on the one that is lowest at a charge of +3, by 0.17 and 1.21 eV in PBEsol. Its other charges were started only there, and on another site its levels may differ. Of the four sites that N has, only three were calculated.", "VASP then ran DD-RSH-CAM on five of the defect's structures and on the perfect cell, with the atoms held. Those are the states that were stable in r²SCAN or might become so, and the hybrid hasn't tested any other charge. The valence-band top is the perfect cell's highest level, moved by r²SCAN's step from its k-point to the true top, and the gap of 3.8 eV is DD-RSH-CAM's by our DFT code. DD-RSH-CAM's share of exact exchange falls from 100% at short range to 17% at long range, which is the inverse of the crystal's electronic permittivity, and is half way between at 0.4 Å. Where a band edge is made of d levels whose shell isn't full, DD-RSH-CAM's gap can be far too wide: by 1 to 3 eV in the monoxides from MnO to NiO (Liu et al., 2020, J. Phys.: Condens. Matter 32, 015502). In our tests it is 0.7 eV too wide in TiO₂, whose shell is empty, and in LiCoO₂, whose cobalt has no moment, it is 6.5 eV where HSE06 gives 4.2. Our DFT code then ran each of VASP's DD-RSH-CAM supercells again, with its own PAW files, starting from VASP's spins, and sought no other spin. The hybrid's energies and forces, the potentials for its size corrections and the perfect cell's levels are all our DFT code's. VASP's runs give only the shapes and heights of the defect's orbitals, which decide whether a state counts, and the atoms' shares of the spin.", "A charge of −1 isn't counted, since its last carriers may belong to the host, and stay near the defect only in so small a cell. But it may be a real state of the defect.", "As the Fermi level rises through the gap, the defect's charge seems to go from +3 to +2, then +1, then 0, then −1. (+3/+2) lies 0.97 eV above the valence-band top and 2.82 eV below the conduction-band bottom. (+2/+1) lies 1.74 eV above the valence-band top and 2.06 eV below the conduction-band bottom. (+1/0) lies 2.92 eV above the valence-band top and 0.88 eV below the conduction-band bottom. (0/−1) isn't settled, and came out 3.38 eV above the valence-band top and 0.41 eV below the conduction-band bottom.", "At a charge of +3, its nearest Ti (at first 1.93 Å away) moves about 0.8 Å outwards, and its 3 nearest Mg (at first 2.11 to 2.14 Å away) move about 0.25 Å outwards. At a charge of +2, with one unpaired electron, its nearest Ti (at first 1.93 Å away) moves about 0.85 Å outwards, and its 3 nearest Mg (at first 2.11 to 2.14 Å away) move about 0.1 Å outwards. At a charge of +1, its nearest Ti (at first 1.93 Å away) moves about 0.8 Å outwards, and its 3 nearest Mg (at first 2.11 to 2.14 Å away) move by under 0.05 Å on average. At a charge of 0, with one unpaired electron and 70% of the atoms' spin on one Ti, its nearest Ti (at first 1.93 Å away) moves about 0.4 Å outwards, and its 3 nearest Mg (at first 2.11 to 2.14 Å away) move by under 0.05 Å on average. At a charge of −1, its nearest Ti (at first 1.93 Å away) moves about 0.45 Å outwards, and its 3 nearest Mg (at first 2.11 to 2.14 Å away) move by under 0.05 Å on average.", "At a charge of +3, DD-RSH-CAM leaves a force of 0.8 eV/Å, net of any in the perfect cell, on an atom, so that state might gain up to some tenths of an eV by relaxing.", "The study in r²SCAN has these doubts, which the hybrid hasn't tested. A separate search, for the crystal's doping limits, found this defect lower, with a formation energy at the valence-band top of −1.24 eV at a charge of +1, though perhaps on another site. So a stable charge or a level may be missing or wrong here."]}, "run_times": {"this_property": ["Our DFT code, r²SCAN DFPT permittivity and Born charges with their ground state (9 atoms, 144 k-points, further k-points of its own for the field's response): 11 s on 16 vCPUs (AMD EPYC).", "Our DFT code, RPA@r²SCAN dielectric matrix at one q-point with its ground state (9 atoms, 3 k-points, 1,125 empty bands, 150 eV screening cutoff): 12 s on 16 vCPUs (Intel Xeon).", "Our DFT code, DD-RSH-CAM single point (9 atoms, 81 k-points): 29 s on 16 vCPUs (Intel Xeon).", "Our DFT code, DD-RSH-CAM's screened stand-in single point with band energies (9 atoms, 81 k-points, bands at 8 k-points): 90 s on 16 vCPUs (Intel Xeon).", "Our DFT code, r²SCAN single point (9 atoms, 81 k-points): 16 s on 4 vCPUs (Intel Xeon).", "Our DFT code, HSE06 single point with band energies (9 atoms, 81 k-points, bands at 8 k-points): 83 s on 16 vCPUs (AMD EPYC).", "Our DFT code, r²SCAN single point with band energies (9 atoms, 192 k-points, bands at 4 k-points): 18 s on 4 vCPUs (Intel Xeon).", "Our DFT code, r²SCAN DFPT Γ-point phonons, permittivity and Born charges with their ground state (9 atoms, 144 k-points, further k-points of its own for the field's response): 22 s on 16 vCPUs (AMD EPYC).", "pydefect, finite-size charge corrections, 24 runs: 1 to 4 s each on 4 vCPUs, summing to 55 s.", "Our DFT code, DD-RSH-CAM single point of a supercell, 6 runs (1 k-point): from 2.3 min (71 atoms) to 7.9 min (72 atoms) on 4 vCPUs (Intel Xeon), summing to 25 min.", "Its runs, timed or not, include those on the perfect crystal, and the semilocal search for the defect's structures."]}}